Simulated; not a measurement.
{"formula": "K(NH3)2S", "space_group": "C2/c", "property": "relaxed structure and formation energy", "method": {"name": "r²SCAN+rVV10", "program": "dft", "known_error": "On layered crystals in our tests, it missed measured formation enthalpies by 0.08 eV per atom and volumes by 1.9% on average. Its competing phases and elements may have used any of our builds. Put on one zero, their energies agreed within 0.13 meV per atom in nine of ten, but about one magnetic run in fifty ended in another state."}, "notes": ["The hull is built from a list of measured and predicted phases of these elements, in the same method. Most of those were relaxed by a learned potential and then loosely by DFT, which in a few left the potential's cell as it was.", "The formation energy leaves out zero-point energy, which matters with so much hydrogen, and in our tests those of compounds rich in N–H bonds lay 0.06 to 0.19 eV per atom below their measured enthalpies.", "A label such as H1 counts that element's sites, in the structure's order.", "Our list of phases has no other structure of this formula, so none was compared."], "caution": "Some of these results are doubtful; see the notes after them.", "values": {"formation_energy_eV_per_atom": -0.467, "energy_above_hull_meV_per_atom": 53, "cohesive_energy_eV_per_atom": 3.23, "band_gap_eV": 0.0, "states_at_fermi_level_per_eV_per_atom": 0.0, "unenhanced_sommerfeld_coefficient_mJ_per_K2_per_mol_of_atoms": 0.0, "density_g_per_cm3": 1.55, "volume_Å3_per_atom": 11.31, "magnetic_order": "none", "dimensions_of_bonding": 2, "is_polar": false, "nearest_neighbours_Å": {"N–H": 1.02, "H–S": 2.49, "K–N": 2.92}, "neighbours": {"K": "2 N at 2.92 Å and 4 S (2 at 3.10 and 2 at 3.29 Å)", "N": "3 H (2 at 1.02 and 1 at 1.03 Å) and 1 K at 2.92 Å", "H1": "1 N at 1.02 Å, facing 1 N at 2.74 Å (N–H···N 154°)", "H2": "1 N at 1.03 Å, facing 1 S at 2.49 Å (N–H···S 160°)", "H3": "1 N at 1.02 Å, facing 1 N at 2.48 Å (N–H···N 124°)", "S": "2 H at 2.49 Å (bonded to other atoms), 2 S at 2.54 Å (S–S–S 154°) and 4 K (2 at 3.10 and 2 at 3.29 Å)"}, "shortest_distances_of_other_pairs_Å": {"K–K": 3.86}, "lowest_mixture_of_other_formulas": [{"formula": "NH3", "space_group": "P2_13", "share_of_atoms": 0.667, "formation_energy_eV_per_atom": -0.365, "structure_is_from": "the Materials Project"}, {"formula": "KSH", "space_group": "P2_1/m", "share_of_atoms": 0.3, "formation_energy_eV_per_atom": -0.92, "structure_is_from": "the Materials Project"}, {"formula": "N2", "space_group": "P4_2/mnm", "share_of_atoms": 0.033, "formation_energy_eV_per_atom": -0.047, "structure_is_from": "the Materials Project"}], "energy_above_that_mixture_meV_per_atom": 53}, "structure": {"cell": {"a": 6.12, "b": 18.551, "c": 4.947, "beta": 126.36}, "sites": [["K", "4e", 0, 0.0798, 0.25], ["N", "8f", 0.2124, 0.3215, 0.1791], ["H", "8f", 0.0565, 0.2862, 0.0908], ["H", "8f", 0.123, 0.3706, 0.0761], ["H", "8f", 0.2028, 0.1916, 0.9392], ["S", "4e", 0, 0.5153, 0.25]], "relaxed_in": "r²SCAN+rVV10", "before_relaxation": {"source": "a calculated one from the Alexandria database", "space_group": "C2/c", "cell": {"a": 6.336, "b": 19.567, "c": 5.045, "beta": 126.18}, "sites": [["K", "4e", 0, 0.0752, 0.25], ["N", "8f", 0.2203, 0.3294, 0.179], ["H", "8f", 0.0638, 0.2984, 0.1019], ["H", "8f", 0.141, 0.3757, 0.0596], ["H", "8f", 0.1954, 0.19, 0.9264], ["S", "4e", 0, 0.5159, 0.25]]}}, "notes_on_the_results": {"notes": ["DFT reaches this structure both by itself and after a learned potential has taken the relaxation's first steps. No distortion of lower symmetry was looked for, except any that an order of spins or orbitals brings, so the crystal may be unstable against one.", "The states at the Fermi level are averaged over about 0.1 eV. The mesh of k-points doesn't resolve so few, so they and the Sommerfeld coefficient are only rough.", "The strongest bonds, judged by their lengths, form layers, and the shortest contact between those is H–H at 2.23 Å. Between atoms other than H it is N–N at 3.37 Å.", "The formation energy is relative to bcc K, N₂ molecules, H₂ molecules and orthorhombic S₈.", "No moments survive from a start with parallel spins.", "Any gap is under 0.05 eV, as the valence and conduction bands touch or nearly do.", "Its bands, in r²SCAN+rVV10, touch or overlap only slightly, and that functional can close a real gap."]}, "run_times": {"relaxation_and_ground_state": ["The learned potential PET-MAD, first guess at the structure, which DFT may not use (20 atoms): 13 s on 4 vCPUs (AMD EPYC).", "r²SCAN+rVV10 single point, 2 runs (20 atoms, 40 k-points, spin-polarised): 3 to 5 s each on 16 vCPUs.", "r²SCAN+rVV10 relaxation, 5 runs (20 atoms): from 7 s (40 k-points, 12 steps) to 8 s (24 k-points, 8 steps) on 16 vCPUs, summing to 36 s.", "r²SCAN+rVV10 single point with band energies, 2 runs (20 atoms, 189 k-points): 6 s (bands at 10 k-points) and 8 s (bands at 328 k-points) on 16 vCPUs (AMD EPYC).", "Together these used 16 vCPU-minutes."]}}